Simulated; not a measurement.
{"formula": "Sc3Ir2Pt", "space_group": "P4/mmm", "property": "orbital make-up of the electronic states", "method": {"name": "r²SCAN, with Löwdin's projections of the states", "program": "our DFT code", "known_error": "In our tests on 61 crystals, our DFT code and VASP agreed within 0.05 eV on a centre and 1 point on a share nine times in ten, but another choice of orbitals often changes a share by 10 to 60% of itself, and typically moves a centre by 0.1 eV, or by 0.3 for an early metal's d and 0.7 for a metal's p."}, "notes": ["Our DFT code projects the states on free atoms' orbitals, made orthogonal by Löwdin's method, and our own script averages over energy, so counts and shares are approximate.", "A shell's centre is the mean energy of the middle 80% of its filled states, over all its element's atoms, and its marks are the means around their 10% and 90% points. Its count includes its share of the bonds, so a formally empty shell has one too.", "Energies are from the Fermi level, and states are counted down to −12 eV, or −17 for Sc 3d. A shell may have gaps between its marks, so its centre is a mean and needn't be a level. Weight in a distant band can pull a mark far out, and the centre too.", "Densities of states are of both spins, and are converged to about 5%, except beside narrow peaks and in dips. Those at the Fermi level are averaged over about 0.1 eV, so beside a steep edge they take in its tail.", "The rest of the states lies in shells that aren't named, such as most elements' outer s, or in no orbital, as between the atoms. Most metals' empty p shells aren't projected on, so their neighbours' counts and shares take in part of that weight.", "The d shell of Sc is wide enough to take in part of the neighbours' states, so its weight in the filled states and at the Fermi level can be too high.", "These states are calculated without spin–orbit coupling, which would split Ir 5d and Pt 5d."], "values": {"filled_shells": {"Sc 3d": {"electrons_per_atom": 1.8, "centre_eV": -3.13, "lower_mark_eV": -5.1, "upper_mark_eV": -0.9}, "Ir 5d": {"electrons_per_atom": 8.1, "centre_eV": -3.15, "lower_mark_eV": -4.6, "upper_mark_eV": -1.8}, "Pt 5d": {"electrons_per_atom": 9.0, "centre_eV": -3.89, "lower_mark_eV": -5.1, "upper_mark_eV": -2.3}}, "states_at_the_fermi_level_per_eV_per_atom": 0.36, "mean_states_per_eV_per_atom_in_ranges_from_the_fermi_level": {"−1.5 to 0 eV": 0.34, "−0.3 to 0 eV": 0.29, "0 to 0.3 eV": 0.38, "0 to 1.5 eV": 0.77}, "shares_at_the_fermi_level_percent": {"Sc 3d": 34, "Ir 5d": 23, "Pt 5d": 12, "the rest": 32}, "states_at_the_fermi_level_per_eV_per_atom_of_its_element": {"Sc 3d": 0.24, "Ir 5d": 0.24, "Pt 5d": 0.25}}, "structure": {"cell": {"a": 3.176, "c": 10.081}, "sites": [["Sc", "1a", 0, 0, 0], ["Sc", "2g", 0, 0, 0.3287], ["Ir", "2h", 0.5, 0.5, 0.1659], ["Pt", "1d", 0.5, 0.5, 0.5]], "relaxed_in": "r²SCAN", "starting_structure": "a calculated one from the Alexandria database"}, "ground_state": {"method": "r²SCAN", "program": "our DFT code", "energy_above_hull_meV_per_atom": 9, "magnetic_order": "none"}, "notes_on_the_results": {"notes": ["Within 1.5 eV of the Fermi level the density of states, per eV and atom and averaged over about 0.1 eV, is highest (1.40) at the upper end of that range. Within 1.5 eV of the Fermi level it is lowest (0.27) at −0.25 eV."]}, "run_times": {"this_property": ["Our DFT code, r²SCAN single point with density of states (6 atoms, 484 k-points, 3,087-point k-mesh for the density of states): 29 s on 4 vCPUs (AMD EPYC)."]}}